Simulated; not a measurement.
{"formula": "AgGaS2", "space_group": "I-42d", "property": "the electronic and static permittivities, Born charges and optical vibrations at Γ", "method": {"name": "the dielectric response, starting from the crystal as relaxed in r²SCANh", "program": "our DFT code", "run_in": "r²SCANh", "by_quantity": ["birefringence: r²SCANh, of the electrons alone, at long wavelengths; in size", "refractive index: r²SCANh, of the electrons alone, at long wavelengths"], "in_general": "Perturbation theory gives the electronic permittivity and, except in most magnets, the Born charges. Where it can't take the ground state's functional, another stands in. Harmonic vibrations give the ions' part. Against measurements, r²SCAN's electronic permittivity was typically 5% off (HSE06's 2%), at worst 31% high or 66% low, and the top frequency 3%. Across 120 crystals, r²SCAN's static permittivity was typically 4% off below 20, and 21% above. Our DFT code gives the electrons' response and force constants. A repeat uses VASP. Our own scripts take slopes where runs give only forces or Berry phases, impose symmetry and sum rules, find the modes, and apply Gonze and Lee's formulas.", "caveats": ["Our DFT code calculated the response to a field and the vibrations at Γ by perturbation theory in r²SCANh, for the relaxed crystal. The force constants come from a coarser k-mesh than usual, and are corrected by the change that r²SCAN shows between the two. The field's k-mesh was a little too coarse. So the response is corrected by two thirds of the change that r²SCAN shows from that mesh to a converged one, since HSE06's electronic permittivity changed by about that share in our tests."]}, "values": {"electronic_permittivity": 5.82, "static_permittivity": 8.6, "refractive_index": 2.412, "birefringence": 0.058, "lowest_optical_vibration_at_Γ_in_cm⁻¹": 37, "highest_vibration_at_Γ_without_the_longitudinal_shift_in_cm⁻¹": 366, "highest_vibration_at_Γ_with_the_longitudinal_shift_in_cm⁻¹": 397}, "structure": {"cell": {"a": 5.758, "c": 10.366}, "sites": [["Ag", "4a", 0, 0, 0], ["Ga", "4b", 0, 0, 0.5], ["S", "8d", 0.2907, 0.25, 0.125]], "relaxed_in": "r²SCANh", "starting_structure": "a measured one from the Crystallography Open Database"}, "notes_on_the_results": {"notes": ["Our DFT code calculated the response to a field and the vibrations at Γ by perturbation theory in r²SCANh, for the relaxed crystal. The force constants come from a coarser k-mesh than usual, and are corrected by the change that r²SCAN shows between the two. The field's k-mesh was a little too coarse. So the response is corrected by two thirds of the change that r²SCAN shows from that mesh to a converged one, since HSE06's electronic permittivity changed by about that share in our tests. Uncorrected, its mean is 5.78.", "Electronic permittivity ε∞, with the ions held: 5.91 in the plane of a and b and 5.63 along c, with a mean of 5.82. Well below the gap and above the vibrations, the mean gives a refractive index of 2.412, and the birefringence is 0.058, with the lower index for a field along c.", "Born charges in e, as means over directions: Ag +1.06, Ga +2.78, S −1.92 (principal values −2.75, −1.71 and −1.30).", "Static permittivity, with the ions free and the cell held: 8.53 in the plane of a and b and 8.62 along c, with a mean of 8.56. Of the 2.74 that the ions add to the mean, 0.92 comes from the vibration at 319 cm⁻¹ (kinetic energy 59% S and 40% Ga), 0.67 from that at 207 cm⁻¹ (80% S and 14% Ga) and 0.33 from that at 362 cm⁻¹ (82% S and 18% Ga). The lowest vibration that adds 0.1 or more is at 98 cm⁻¹ (44% Ag, 42% Ga and 14% S), and adds 0.11. The polar vibrations' mean frequency, weighted by what each adds and taken over inverse squares, is 225 cm⁻¹. That leaves out those under 98 cm⁻¹, which together add only 0.01.", "Optical vibrations at Γ, without the longitudinal shift, in cm⁻¹: 37* (×2), 57, 65*, 98* (×2), 160* (×2), 192, 207*, 218* (×2), 243, 293, 319* (×2), 332, 362*, 366* (×2), 366. Those marked * are infrared-active. The lowest one's kinetic energy is 82% Ag and 13% S, and the highest one's 100% S. With the field that a long polar wave brings, the highest frequency in any direction is 397 cm⁻¹, and that vibration's kinetic energy is 76% S and 24% Ga."]}, "run_times": {"this_calculation": ["Our DFT code, r²SCANh DFPT Γ-point phonons with their ground state (8 atoms, 32 k-points): 18 min on 16 vCPUs (Intel Xeon).", "Our DFT code, r²SCAN DFPT Γ-point phonons with their ground state (8 atoms, 32 k-points): 5.1 min on 4 vCPUs (Intel Xeon).", "Our DFT code, r²SCAN DFPT Γ-point phonons with their ground state (8 atoms, 5×5×5 k-mesh): 4.0 min on 16 vCPUs (Intel Xeon).", "Our DFT code, r²SCANh single point (8 atoms, 3×3×3 k-mesh): 12 s on 16 vCPUs (Intel Xeon).", "Our DFT code, r²SCANh DFPT permittivity and Born charges with their ground state (8 atoms, 3×3×3 k-mesh): 3.8 min on 16 vCPUs (Intel Xeon).", "Our DFT code, r²SCANh DFPT permittivity and Born charges with their ground state (8 atoms, 5×5×5 k-mesh): 5.5 min on 32 vCPUs (Intel Xeon).", "Our DFT code, r²SCAN DFPT permittivity and Born charges with their ground state (8 atoms, 3×3×3 k-mesh): 55 s on 4 vCPUs (AMD EPYC).", "Our DFT code, r²SCAN DFPT permittivity and Born charges with their ground state, 2 runs (8 atoms, 5×5×5 k-mesh): 54 s (6×6×6 k-mesh for the field's response in a reduced basis) and 56 s on 16 vCPUs.", "Together these used 11 vCPU-hours."]}}